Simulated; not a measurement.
{"formula": "Li8BaAg4", "space_group": "I4/mmm", "property": "electric field gradients and quadrupole couplings", "method": {"name": "r²SCAN", "program": "dft", "known_error": "In our tests on 74 crystals, 83 quadrupole couplings of various elements lay typically 10% from the measured ones, and within 25% four times in five, though small ones can be far off."}, "notes": ["The gradients are for atoms at rest. Vzz is the tensor's principal value of largest size. A coupling is the size of eQVzz/h, for the isotope's tabulated quadrupole moment Q (Stone, IAEA, INDC(NDS)-0833, 2021). A site's number counts its element's sites in the structure's order."], "caution": "Some of these results are doubtful; see the notes after them.", "values": {"sites": {"Li1": {"Vzz_1e21_V_per_m2": 0.17, "asymmetry": 0.14, "Vzz_axis": "at right angles to c (towards a neighbouring Li)", "isotope": "7Li", "quadrupole_coupling_size_MHz": 0.163, "highest_NQR_line_MHz": 0.082}, "Li2": {"Vzz_1e21_V_per_m2": -0.13, "asymmetry": 0.48, "Vzz_axis": "at right angles to c", "isotope": "7Li", "quadrupole_coupling_size_MHz": 0.123, "highest_NQR_line_MHz": 0.064}, "Ba": {"Vzz_1e21_V_per_m2": 1.1, "asymmetry": 0.0, "isotope": "137Ba", "quadrupole_coupling_size_MHz": 6.25, "highest_NQR_line_MHz": 3.13}, "Ag": {"Vzz_1e21_V_per_m2": 8.99, "asymmetry": 0.97}}}, "structure": {"cell": {"a": 9.618, "c": 5.664}, "sites": [["Li", "8i", 0.3535, 0, 0], ["Li", "8j", 0.2607, 0.5, 0], ["Ba", "2a", 0, 0, 0], ["Ag", "8f", 0.25, 0.25, 0.25]], "relaxed_in": "r²SCAN", "starting_structure": "a calculated one from the Alexandria database"}, "ground_state": {"method": "r²SCAN", "program": "dft", "energy_above_hull_meV_per_atom": 18, "magnetic_order": "none"}, "notes_on_the_results": {"notes": ["At Ba and Ag, a coarser mesh of k-points may change the gradient by up to a quarter, or by 0.04 × 10²¹ V/m² where it is small.", "Where the asymmetry is near 1, Vzz's sign and axis say little."]}, "run_times": {"this_property": ["r²SCAN single point with electric field gradients (13 atoms, 768 k-points): 5 s on 16 vCPUs (AMD EPYC).", "r²SCAN single point with electric field gradients (13 atoms, 360 k-points): 13 s on 4 vCPUs (Intel Xeon).", "Together these used 2.2 vCPU-minutes."]}}